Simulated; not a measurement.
{"formula": "MnGa4O8", "space_group": "C2/m", "property": "lattice thermal conductivity", "of": {"temperature_K": 300}, "method": {"name": "the phonons' Boltzmann equation with three-phonon, four-phonon and isotope scattering but none by spins, and wave-like tunnelling between branches, on forces from r²SCAN+U", "program": "The DFT code, phono3py 4.13 and FourPhonon 1.3, with our own scripts for the force constants", "known_error": "In our test of r²SCAN near 300 K on 44 crystals that are bonded in three dimensions, it lay typically 13% above single crystals' measured values and 50% above polycrystals', and one in ten was off by a factor of 2. None of those was a metal or a magnet, or held hydrogen."}, "notes": ["The conductivity is a mean over directions, for the perfect lattice as it is at 0 K, whether or not that survives to this temperature.", "The force constants were fitted to the forces in 108 randomly displaced supercells, with Born charges found by perturbation theory with PBEsol+U, on the crystal as relaxed in that, with a U of 3.9 eV on Mn.", "The forces are those of the ferromagnetic state that was calculated, at 0 K. Heat that the spins carry is left out, and so is their scattering of phonons. That scattering would lower the lattice's part, above all where the spins are disordered. In our test at 300 K, MnF₂, MnO and MnTe, and NiO and Fe₂O₃ with a U, came out at 0.7 to 1.4 times their measured conductivities, but Cr₂O₃ at 3.4 times.", "The strongest bonds set the cubic forces' share, which says little of a loosely held atom.", "The carriers' medians are weighted by the heat that each mode carries, and that of the free path needn't be the product of the other two. These medians follow whichever modes still carry the heat, so more scattering can raise them.", "The carriers' speed along a direction is only its part that way, and the figures that name no direction are of the mean.", "Branches are counted from the lowest at each wavevector.", "The phonons' mesh has 510 wavevectors, and a listed mode's share of the heat is that of all its equivalent wavevectors together. The modes nearest Γ also stand for the longer waves that the mesh misses, so their shares, and those of the lowest frequencies, depend on the mesh.", "Tunnelling between branches is in the conductivity, and is left out of the shares of the heat and of the medians.", "The crystal is taken as perfectly ordered, and any mixing of its elements on one kind of site, as in a solid solution, would usually lower the conductivity, and greatly if their masses differ widely.", "An element's sites are numbered in the order in which the structure lists them.", "The heat capacity and the diffusivity too are the vibrations' alone.", "Wavevectors q are in the reciprocal axes of the conventional cell.", "The remaining notes are on the crystal's structure and ground state.", "In our tests on oxides, the gap in r²SCAN with a U missed measured ones by 0.5 eV on average, and was about as often too wide as too narrow.", "r²SCAN+U can choose the wrong magnetic order, or give one to a crystal that really has none."], "caution": "The crystal's structure or ground state is in some doubt; see the notes after the results.", "values": {"conductivity_W_per_m_K": 18, "conductivity_by_axis_W_per_m_K": {"a": 10, "b": 27, "c": 15}, "principal_conductivities_W_per_m_K": [10, 16, 27], "isotopically_pure_conductivity_W_per_m_K": 18, "conductivity_in_100_nm_grains_W_per_m_K": 9.9, "conductivity_by_axis_within_one_100_nm_grain_W_per_m_K": {"a": 5.4, "b": 17, "c": 6.8}, "frequency_below_which_heat_is_carried_in_100_nm_grains_cm-1": {"50%": 119, "90%": 273}, "percent_of_heat_by_the_lowest_three_branches_in_100_nm_grains": 52, "lattice_thermal_diffusivity_mm2_per_s": 6.4, "isochoric_heat_capacity_MJ_per_m3_K": 2.76, "heat_carriers": {"median_free_path_nm": 68, "median_speed_km_per_s": 3.7, "median_lifetime_ps": 17, "percent_of_heat_capacity_that_carries_half_the_heat": 0.95}, "heat_carriers_along_the_best_direction": {"median_speed_km_per_s": 2.9, "median_lifetime_ps": 9.6, "percent_of_heat_capacity_that_carries_half_the_heat": 1.5}, "heat_carriers_along_the_worst_direction": {"median_speed_km_per_s": 2.6, "median_lifetime_ps": 23, "percent_of_heat_capacity_that_carries_half_the_heat": 0.25}, "frequency_below_which_heat_is_carried_cm-1": {"50%": 83, "90%": 217}, "percent_of_heat_by_frequency_cm-1": {"0 to 50": 20, "50 to 100": 40, "100 to 150": 19, "150 to 200": 9, "200 to 250": 5, "250 to 300": 3, "over 300": 4}, "percent_of_heat_by_branch": {"1": 19, "2": 29, "3": 22, "4": 4, "5": 4, "6": 3, "7 to 39": 18}, "modes_that_carry_the_most_heat": [{"branch": 3, "at": "q = (0, 0, 1/5)", "equivalent_wavevectors": 2, "frequency_cm-1": 66, "speed_km_per_s": 7.3, "lifetime_ps": 69, "percent_of_heat": 4.8}, {"branch": 2, "at": "q = (1/3, 0, −1/5)", "equivalent_wavevectors": 2, "frequency_cm-1": 39, "speed_km_per_s": 4.0, "lifetime_ps": 150, "percent_of_heat": 3.5}, {"branch": 2, "at": "q = (0, 1/17, 0)", "equivalent_wavevectors": 2, "frequency_cm-1": 28, "speed_km_per_s": 4.3, "lifetime_ps": 200, "percent_of_heat": 3.2}, {"branch": 3, "at": "q = (1/3, 1/17, −1/5)", "equivalent_wavevectors": 4, "frequency_cm-1": 84, "speed_km_per_s": 7.3, "lifetime_ps": 24, "percent_of_heat": 2.8}, {"branch": 2, "at": "q = (0, 1/17, 1/5)", "equivalent_wavevectors": 4, "frequency_cm-1": 49, "speed_km_per_s": 4.4, "lifetime_ps": 66, "percent_of_heat": 2.7}, {"branch": 2, "at": "q = (1/3, 1/17, 0)", "equivalent_wavevectors": 4, "frequency_cm-1": 54, "speed_km_per_s": 4.2, "lifetime_ps": 63, "percent_of_heat": 2.5}, {"branch": 3, "at": "q = (0, 1/17, 0)", "equivalent_wavevectors": 2, "frequency_cm-1": 55, "speed_km_per_s": 8.2, "lifetime_ps": 41, "percent_of_heat": 2.5}, {"branch": 3, "at": "q = (0, 1/17, 1/5)", "equivalent_wavevectors": 4, "frequency_cm-1": 80, "speed_km_per_s": 7.0, "lifetime_ps": 19, "percent_of_heat": 2.0}], "heat_capacity_weighted_anharmonic_linewidth_percent_of_frequency": 1.2, "cubic_forces_at_classical_thermal_displacements_percent_of_harmonic": 14, "four_phonon_percent_of_heat_carrying_phonons_scattering": 5, "tunnelling_percent_of_conductivity": 2}, "structure": {"cell": {"a": 12.173, "b": 3, "c": 9.39, "beta": 124.56}, "sites": [["Mn", "2a", 0, 0, 0], ["Ga", "4i", 0.2415, 0, 0.6395], ["Ga", "4i", 0.4647, 0, 0.2835], ["O", "4i", 0.1104, 0, 0.6968], ["O", "4i", 0.1601, 0, 0.2186], ["O", "4i", 0.3543, 0, 0.5368], ["O", "4i", 0.4398, 0, 0.07]], "relaxed_in": "r²SCAN+U (U = 1.7 eV on Mn)", "starting_structure": "a calculated one, made by putting other elements into a structure from the Materials Project or the Crystallography Open Database and relaxing it with the learned potential PET-OMat"}, "ground_state": {"method": "r²SCAN+U", "program": "dft", "energy_above_hull_meV_per_atom": 4, "magnetic_order": "ferromagnetic", "kind_of_order_is_decided_in_this_method": false}, "notes_on_the_results": {"notes": ["The direction of the lowest principal value lies 9° from a.", "The conductivity would be 5% higher without four-phonon scattering, and 1% lower in the relaxation-time approximation.", "Our own correction for the longest sound waves, which phono3py's mesh samples poorly, gives 15% of the conductivity.", "The grains' walls are taken to scatter every phonon. The conductivity in grains includes 0.35 W/(m K) of tunnelling, which was calculated again with the walls' scattering added to the modes' widths. The values by axis within one grain include tunnelling.", "By the fitted force constants, the lowest optical mode at Γ is 111 cm⁻¹, moving the atoms mostly along b, with 84% of its kinetic energy on Ga (80% on Ga2) and 16% on O (14% on O1); and the lowest mode of the waves that double the cell, at q = (1, 0, 1/2), is 62 cm⁻¹, with 64% of its kinetic energy on Ga (42% on Ga1 and 22% on Ga2), 22% on O and 14% on Mn. A mode can be low because its atoms are heavy, so these shares needn't show which atom is held most loosely.", "A separate calculation of its harmonic spectrum, by frozen waves, found no imaginary mode at its own wavevectors.", "The remaining notes are on the crystal's structure and ground state.", "The magnetic order is undecided, since the lowest states are too close to rank with confidence."]}, "run_times": {"this_property": ["Drawing of randomly displaced supercells: 2 s on 4 vCPUs (Intel Xeon).", "r²SCAN+U single point, 86 runs (spin-polarised): from 9 s (65 atoms, 4 k-points) to 40 s (65 atoms, 2×2×2 k-mesh) on 16 vCPUs, summing to 24 min.", "r²SCAN+U single point, 26 runs (spin-polarised): from 17 s (52 atoms, 4 k-points) to 30 s (39 atoms, 2×2×2 k-mesh) on 4 vCPUs, summing to 11 min.", "PBEsol+U single point, 2 runs (13 atoms, spin-polarised): 9 s (81 k-points) and 19 s (240 k-points) on 4 vCPUs (AMD EPYC).", "PBEsol+U relaxation (13 atoms, 81 k-points, spin-polarised, 5 steps): 9 s on 16 vCPUs (AMD EPYC).", "PBEsol+U single point with band energies, 3 runs (13 atoms, 240 k-points, spin-polarised): from 11 s (bands at 132 k-points) to 11 s (bands at 15 k-points) on 16 vCPUs (AMD EPYC), summing to 33 s.", "PBEsol+U DFPT permittivity and Born charges with their ground state (13 atoms, 108 k-points, further k-points of its own for the field's response, spin-polarised): 30 s on 16 vCPUs (AMD EPYC).", "phono3py and FourPhonon, phonon Boltzmann transport with three-phonon scattering and randomly sampled four-phonon processes, after a fit of force constants to given forces (13 atoms, 510 three-phonon q-points): 4.0 min on 16 vCPUs (AMD EPYC).", "Together these used 8.6 vCPU-hours."]}}